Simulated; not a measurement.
{"formula": "Sc2Zn3Al3", "space_group": "Pmmm", "property": "orbital make-up of the electronic states", "method": {"name": "r²SCAN, with Löwdin's projections of the states", "program": "our DFT code", "known_error": "In our tests on 61 crystals, our DFT code and VASP agreed within 0.05 eV on a centre and 1 point on a share nine times in ten, but another choice of orbitals often changes a share by 10 to 60% of itself, and typically moves a centre by 0.1 eV, or by 0.3 for an early metal's d and 0.7 for a metal's p."}, "notes": ["Our DFT code projects the states on free atoms' orbitals, made orthogonal by Löwdin's method, and our own script averages over energy, so counts and shares are approximate.", "A shell's centre is the mean energy of the middle 80% of its filled states, over all its element's atoms, and its marks are the means around their 10% and 90% points. Its count includes its share of the bonds, so a formally empty shell has one too.", "In our tests against measurement (in arXiv:1505.05245 and arXiv:2007.11150), r²SCAN put the d states of Zn and Cd 1.6 to 3.2 eV too high.", "Energies are from the Fermi level, and states are counted down to −17 eV. A shell may have gaps between its marks, so its centre is a mean and needn't be a level. Weight in a distant band can pull a mark far out, and the centre too.", "Densities of states are of both spins, and are converged to about 5%, except beside narrow peaks and in dips. Those at the Fermi level are averaged over about 0.1 eV, so beside a steep edge they take in its tail.", "The rest of the states lies in shells that aren't named, such as most elements' outer s, or in no orbital, as between the atoms. Most metals' empty p shells aren't projected on, so their neighbours' counts and shares take in part of that weight.", "The d shell of Sc is wide enough to take in part of the neighbours' states, so its weight in the filled states and at the Fermi level can be too high."], "structure": {"cell": {"a": 4.063, "b": 4.048, "c": 8.109}, "sites": [["Sc", "2q", 0, 0, 0.2491], ["Zn", "1e", 0, 0.5, 0], ["Zn", "2t", 0.5, 0.5, 0.2498], ["Al", "1b", 0.5, 0, 0], ["Al", "1d", 0.5, 0, 0.5], ["Al", "1g", 0, 0.5, 0.5]], "relaxed_in": "r²SCAN", "starting_structure": "a calculated one from the Alexandria database"}, "values": {"filled_shells": {"Sc 3d": {"electrons_per_atom": 2.3, "centre_eV": -1.59, "lower_mark_eV": -5.1, "upper_mark_eV": -0.2}, "Zn 3d": {"electrons_per_atom": 9.9, "centre_eV": -7.25, "lower_mark_eV": -7.5, "upper_mark_eV": -7.0}, "Al 3p": {"electrons_per_atom": 2.6, "centre_eV": -2.99, "lower_mark_eV": -7.0, "upper_mark_eV": -0.6}}, "states_at_the_fermi_level_per_eV_per_atom": 0.42, "mean_states_per_eV_per_atom_in_ranges_from_the_fermi_level": {"−1.5 to 0 eV": 0.54, "−0.3 to 0 eV": 0.52, "0 to 0.3 eV": 0.33, "0 to 1.5 eV": 0.3}, "shares_at_the_fermi_level_percent": {"Sc 3d": 52, "Al 3p": 27, "Zn 3d": 1, "the rest": 19}, "states_at_the_fermi_level_per_eV_per_atom_of_its_element": {"Sc 3d": 0.88, "Zn 3d": 0.015, "Al 3p": 0.3}}, "ground_state": {"method": "r²SCAN", "program": "our DFT code", "energy_above_hull_meV_per_atom": 27, "magnetic_order": "none"}, "notes_on_the_results": {"notes": ["Within 1.5 eV of the Fermi level the density of states, per eV and atom and averaged over about 0.1 eV, is highest (0.62) at −0.70 eV. It stays above half of that from −2.68 to +0.18 eV, which reaches beyond those 1.5 eV. Within 1.5 eV of the Fermi level it is lowest (0.24) at the upper end of that range."]}, "run_times": {"this_property": ["Our DFT code, r²SCAN single point with density of states (8 atoms, 405 k-points, 2,048-point k-mesh for the density of states): 17 s on 16 vCPUs (AMD EPYC)."]}}